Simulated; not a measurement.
{"formula": "Na2Ga2TeSe3", "space_group": "C2", "property": "band gap", "method": {"name": "HSE06, without phonons or spin–orbit coupling, but for the values that name the coupling", "program": "dft", "known_error": "In our tests on 150 semiconductors to which it gave 1 to 4 eV, HSE06 missed the measured gap by 0.3 eV on average, and was up to about 1 eV too narrow in ionic ones."}, "notes": ["The change that spin–orbit coupling makes to the gap is from HSE06 made self-consistent with it.", "In our tests on 16 gaps under 4 eV, HSE06 with the coupling was 0.2 eV narrower than measured on average, and it can be 1 eV narrower in an ionic crystal."], "values": {"band_gap_eV": 2.69, "gap_type": "direct", "valence_top_at": "Γ", "conduction_bottom_at": "Γ", "least_direct_gap_eV": 2.69, "band_gap_with_spin_orbit_eV": 2.6, "least_direct_gap_with_spin_orbit_eV": 2.6}, "structure": {"cell": {"a": 11.492, "b": 6.699, "c": 6.849, "beta": 123.91}, "sites": [["Na", "4c", 0.1492, 0, 0.8829], ["Ga", "4c", 0.1287, 0.4694, 0.3864], ["Te", "2a", 0, 0.6793, 0], ["Se", "2b", 0, 0.2759, 0.5], ["Se", "4c", 0.2497, 0.7195, 0.6875]], "relaxed_in": "r²SCAN+rVV10", "starting_structure": "a calculated one, made by putting other elements into a structure from the Materials Project or the Crystallography Open Database and relaxing it with the learned potential PET-OMat"}, "ground_state": {"method": "r²SCAN+rVV10", "program": "dft", "energy_above_hull_meV_per_atom": 16, "band_gap_eV": 2.28, "band_gap_with_spin_orbit_eV": 2.21, "magnetic_order": "none"}, "run_times": {"this_property": ["HSE06 single point with band energies (8 atoms, 48 k-points, bands at 3 k-points): 30 s on 16 vCPUs (Intel Xeon).", "HSE06 single point (8 atoms, 16 k-points): 8 s on 16 vCPUs (Intel Xeon).", "HSE06+SOC single point (8 atoms, 16 k-points): 75 s on 16 vCPUs (Intel Xeon).", "Together these used 30 vCPU-minutes."]}}